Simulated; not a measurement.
{"material": "amorphous SiO₂/largely crystalline HfO₂ with an oxide layer of 50% Dy and 50% Gd, at 3.6×10¹⁴ cations/cm²", "family": "thinner and thicker dipole layers between amorphous silica and largely crystalline hafnia", "design": {"dopant": "Dy", "codopant": "Gd", "share": 50, "cations": 4}, "added_cations_1e14_per_cm2": {"Dy": 1.81, "Gd": 1.81}, "method": "Learned potentials made this structure. NEP89 quenched the two films, and PET-MAD relaxed them, and then, with every mass set to 25 u, melted the middle of the stack at 5000 K, held it at 3200 K for 4.5 ps, cooled it to 1400 K in 9 ps and then to 100 K, and relaxed it. r²SCAN in VASP at 420 eV (PAW, Γ point, dipole correction) then relaxed it for up to 12 steps, towards 0.12 eV/Å. Atoms tagged 0 stayed where the potentials put them, and those tagged 2 moved as one body. A threshold shift is the vacuum step of a blank, which is the same stack with a layer of HfO₂, less this stack's. The learned potential is poor for open 4f shells, so it melted Y in place of Dy, and only the DFT relaxation tells the two apart. There Dy is trivalent, with its 4f electrons held in the core, so their levels are left out of the gap. The learned potential is poor for open 4f shells, so it melted Y in place of Gd, and only the DFT relaxation tells the two apart. There Gd is trivalent, with its 4f electrons held in the core, so their levels are left out of the gap. Our DFT code has no PAW file of Eu, Gd or Yb with 4f in the core, so VASP calculated these cells. The undoped ones are our DFT code's. The blank's layer has as many cations as this one. What HSE06 adds to the blank is taken from a blank with eight. No cell was tested for whether bonds still join the silica to the hafnia.", "check_against_measurements": "At this dose the method failed its check. With La, Al and Y, mean shifts from the blank were 0.165 V off, where predicting no shift gives 0.166, though the three came out in the measured order. From the stack with no layer, which wasn't the check's zero, they were 0.05 V off. The measured values were interpolated or scaled from other doses, and the other elements and quantities are unchecked at this one. Measured with Dy alone, in other stacks: about −0.25 V from a 1 nm cap, of which an unknown share reached the interface (Van Elshocht et al., Journal of Vacuum Science and Technology B 27, 209, 2009). Measured with Gd alone, in other stacks: about −0.35 V from a cap of unknown dose, though +0.11 V without the gate's silicon overlayer (Caraveo-Frescas et al., Applied Physics Letters, 2012).", "limits": "There is no silicon channel, gate metal or fixed charge, and the layer was put at the interface by hand. The potentials have no explicit long-range electrostatics. PET-MAD's energies favour large dipoles more than r²SCAN's do, so it probably exaggerates differences between layers. The slab's free faces can set its gap. The melt's height is fixed by an assumed volume for each oxide, which the added thickness mostly repeats.", "note": "This is one small glass. Its step scatters from glass to glass by 0.6 to 1.2 V, depending on the layer, so only the mean of many is a prediction. A state's shares are of its weight inside VASP's PAW spheres, and another division would give other shares.", "caution": "Some of these results are doubtful; see the notes after them.", "zero_of_the_shifts": "The blank only adds HfO₂ to HfO₂, which should shift nothing, yet its vacuum step lies 0.21 ± 0.05 V from that of the stack with no layer, for an unknown cause. So the zero of these shifts is unsure by about that much, and those from the blank were mostly more negative than the measured ones.", "threshold_shift_of_all_cells_V": {"mean": -0.305, "standard_error": 0.072, "cells": 127, "mean_from_the_stack_with_no_layer": -0.09}, "r2SCAN": {"vacuum_step_hafnia_less_silica_eV": -0.317, "slab_gap_eV": 4.285, "highest_filled_state_shares": {"O": 0.95, "Si": 0.0, "Hf": 0.05, "Gd": 0.0, "Dy": 0.0}, "lowest_empty_state_shares": {"O": 0.42, "Si": 0.25, "Hf": 0.04, "Gd": 0.1, "Dy": 0.18}, "threshold_shift_V": -0.931, "largest_force_left_eV_per_angstrom": 0.59, "dopants": {"Dy": {"effective_coordination_number": 5.08, "oxygen_bond_angstrom": 2.224, "share_of_its_oxygens_on_Si": 0.55, "share_of_its_oxygens_on_Hf": 0.45}, "Gd": {"effective_coordination_number": 5.76, "oxygen_bond_angstrom": 2.32, "share_of_its_oxygens_on_Si": 0.54, "share_of_its_oxygens_on_Hf": 0.62}}, "Si_O_Si_bridges": 45, "oxygens_on_one_Si": 7, "O_O_bonds": 0}, "structure_from_the_learned_potentials": {"cell_angstrom": [10.5, 10.5, 28.0], "elements": "O O O O O O O O O O Si O O Si O Si O Si Si Si O O Si O Si Si O O O O O O O O O Si Si Si Si O O O O Si Si Si Si O O O O O O Si O Si Si Si O Si Si O O O Si O O O O O O O Hf O O Hf O O O Hf Hf O Hf O Hf Hf Hf Hf O Hf O O Hf O O O Hf Hf Hf O O O O O O O O O O O O Hf Hf O Hf Hf O O O Hf O O Hf O O O O O Hf O O O O O O Hf O O Hf O O O O Hf Gd O O O Gd Dy Dy O O O", "tags": "0000001010011001100101110011100000010111111100110101001010111010101111111112112222111122112121221122222111122212112212111111212121221221221122221111111111", "positions_angstrom": [[5.554, 1.892, 6.322], [6.562, 4.452, 5.814], [10.26, 9.547, 7.759], [0.335, 1.472, 8.878], [4.855, 10.169, 7.686], [3.696, 0.195, 5.346], [8.511, 5.445, 11.891], [0.95, 10.071, 5.432], [1.639, 6.233, 14.276], [6.982, 8.707, 7.787], [5.445, 3.518, 6.616], [6.084, 9.656, 16.781], [4.068, 0.095, 11.484], [2.313, 3.588, 6.25], [0.058, 5.784, 8.025], [3.681, 6.76, 9.632], [3.515, 7.849, 13.636], [0.138, 5.9, 6.41], [1.889, 1.726, 8.482], [4.73, 7.705, 12.565], [4.656, 7.613, 8.591], [2.075, 6.931, 9.326], [1.858, 7.775, 13.818], [8.228, 3.956, 9.818], [2.177, 0.62, 5.806], [10.296, 10.442, 9.088], [6.267, 4.15, 12.376], [1.708, 1.542, 12.081], [10.021, 3.219, 12.029], [8.821, 9.131, 5.729], [3.919, 3.954, 6.158], [5.776, 3.847, 8.206], [0.394, 7.495, 6.06], [2.238, 0.575, 7.414], [6.264, 9.827, 5.546], [5.619, 10.118, 11.468], [7.304, 8.705, 6.174], [3.148, 1.435, 11.311], [0.613, 6.215, 9.46], [1.254, 8.755, 14.961], [8.904, 0.246, 9.959], [6.391, 5.674, 10.235], [3.984, 7.37, 11.162], [2.462, 4.828, 14.417], [7.601, 5.665, 6.256], [6.919, 4.729, 9.01], [8.605, 0.019, 11.584], [5.59, 9.064, 12.713], [7.612, 5.646, 7.878], [3.833, 5.192, 9.784], [9.173, 5.46, 5.809], [0.583, 2.154, 14.427], [2.057, 3.175, 7.797], [10.387, 9.056, 6.216], [0.683, 9.661, 10.243], [5.102, 0.3, 6.202], [6.886, 5.514, 11.789], [5.566, 8.991, 8.552], [0.297, 4.892, 10.367], [0.825, 2.671, 12.918], [9.388, 4.323, 10.992], [7.103, 7.134, 5.719], [5.965, 6.593, 12.67], [1.957, 2.213, 5.383], [0.029, 8.501, 11.211], [1.336, 4.87, 5.9], [5.892, 9.425, 10.049], [9.055, 8.926, 11.767], [4.151, 2.537, 11.826], [10.185, 7.302, 10.194], [2.868, 1.599, 9.728], [6.987, 0.433, 11.827], [4.759, 2.786, 17.192], [2.918, 1.887, 17.117], [8.21, 6.949, 18.939], [1.238, 7.247, 21.122], [6.485, 4.252, 16.776], [8.167, 4.462, 18.657], [8.237, 5.881, 22.598], [9.988, 4.582, 22.227], [4.74, 1.998, 21.125], [4.74, 5.878, 22.594], [9.897, 5.661, 18.42], [8.316, 1.719, 18.956], [1.084, 3.005, 17.04], [8.27, 8.421, 16.933], [6.486, 9.831, 22.224], [6.49, 4.585, 22.225], [1.143, 1.743, 18.923], [6.442, 0.25, 18.604], [6.486, 8.358, 20.832], [1.326, 4.454, 18.467], [1.237, 1.996, 21.126], [1.188, 6.999, 18.921], [1.236, 8.687, 22.647], [8.236, 0.629, 22.601], [4.674, 8.3, 17.419], [10.01, 0.376, 18.524], [9.986, 9.832, 22.225], [2.988, 3.108, 20.841], [9.988, 3.108, 20.839], [8.234, 8.688, 22.644], [4.741, 3.438, 22.651], [10.172, 9.588, 16.896], [8.191, 9.672, 18.508], [4.767, 6.951, 18.993], [6.512, 1.641, 17.181], [4.734, 0.629, 22.597], [9.988, 8.358, 20.835], [2.988, 8.359, 20.835], [4.042, 4.968, 14.062], [8.237, 7.246, 21.12], [2.914, 5.698, 18.546], [8.212, 9.61, 15.274], [4.737, 7.247, 21.12], [2.989, 4.582, 22.227], [1.256, 9.687, 18.776], [1.238, 5.877, 22.595], [4.498, 4.479, 18.285], [6.522, 5.671, 18.413], [9.905, 7.089, 16.954], [1.895, 3.97, 13.089], [1.272, 8.328, 17.197], [3.042, 9.518, 16.995], [8.238, 3.439, 22.651], [4.705, 9.646, 18.929], [9.985, 5.829, 20.639], [6.495, 7.124, 16.96], [8.238, 1.996, 21.127], [5.017, 2.332, 15.206], [1.237, 3.436, 22.654], [2.98, 0.58, 20.64], [7.8, 2.497, 15.153], [2.988, 5.831, 20.641], [9.983, 0.58, 20.642], [2.931, 0.386, 18.538], [4.737, 8.686, 22.648], [6.485, 0.58, 20.641], [8.252, 2.974, 17.164], [4.735, 1.693, 18.971], [1.234, 0.628, 22.599], [6.489, 5.83, 20.637], [6.49, 3.109, 20.838], [2.986, 9.834, 22.225], [10.164, 0.164, 14.794], [2.251, 4.174, 15.864], [3.02, 6.993, 17.013], [1.079, 8.117, 12.407], [6.158, 3.984, 14.564], [4.013, 4.53, 11.813], [6.607, 0.659, 15.113], [9.888, 4.208, 16.88], [9.971, 1.631, 16.879], [9.388, 0.677, 12.812]]}, "structure_after_r2SCAN": {"cell_angstrom": [10.5, 10.5, 28.0], "elements": "O O O O O O O O O O Si O O Si O Si O Si Si Si O O Si O Si Si O O O O O O O O O Si Si Si Si O O O O Si Si Si Si O O O O O O Si O Si Si Si O Si Si O O O Si O O O O O O O Hf O O Hf O O O Hf Hf O Hf O Hf Hf Hf Hf O Hf O O Hf O O O Hf Hf Hf O O O O O O O O O O O O Hf Hf O Hf Hf O O O Hf O O Hf O O O O O Hf O O O O O O Hf O O Hf O O O O Hf Gd O O O Gd Dy Dy O O O", "tags": "0000001010011001100101110011100000010111111100110101001010111010101111111112112222111122112121221122222111122212112212111111212121221221221122221111111111", "positions_angstrom": [[5.554, 1.892, 6.322], [6.562, 4.452, 5.814], [10.26, 9.547, 7.759], [0.335, 1.472, 8.878], [4.855, 10.169, 7.686], [3.696, 0.195, 5.346], [8.232, 5.258, 11.975], [0.95, 10.071, 5.432], [1.379, 5.801, 13.841], [6.982, 8.707, 7.787], [5.445, 3.518, 6.616], [5.392, 8.853, 16.231], [4.015, -0.045, 11.172], [2.313, 3.588, 6.25], [0.058, 5.784, 8.025], [3.626, 6.764, 9.592], [3.307, 7.591, 13.632], [0.138, 5.9, 6.41], [1.889, 1.726, 8.482], [4.558, 7.579, 12.57], [4.656, 7.613, 8.591], [1.986, 6.924, 9.392], [1.623, 7.378, 13.58], [8.152, 3.908, 9.791], [2.177, 0.62, 5.806], [10.296, 10.442, 9.088], [5.74, 4.18, 11.96], [1.535, 1.13, 12.025], [9.795, 3.069, 11.888], [8.821, 9.131, 5.729], [3.919, 3.954, 6.158], [5.776, 3.847, 8.206], [0.394, 7.495, 6.06], [2.238, 0.575, 7.414], [6.264, 9.827, 5.546], [5.555, 10.001, 11.405], [7.304, 8.705, 6.174], [3.01, 1.234, 11.364], [0.492, 6.254, 9.477], [0.68, 8.218, 14.586], [8.839, 0.173, 9.852], [6.438, 5.823, 10.125], [3.899, 7.343, 11.123], [2.102, 4.36, 14.178], [7.601, 5.665, 6.256], [6.919, 4.729, 9.01], [8.588, 0.045, 11.464], [5.298, 9.053, 12.736], [7.612, 5.646, 7.878], [3.809, 5.192, 9.657], [9.173, 5.46, 5.809], [0.238, 1.727, 14.391], [2.057, 3.175, 7.797], [10.387, 9.056, 6.216], [0.669, 9.663, 10.229], [5.102, 0.3, 6.202], [6.626, 5.495, 11.712], [5.566, 8.991, 8.552], [0.121, 5.005, 10.473], [0.363, 2.107, 12.797], [9.221, 4.295, 11.023], [7.103, 7.134, 5.719], [5.879, 6.628, 12.664], [1.957, 2.213, 5.383], [-0.016, 8.467, 11.112], [1.336, 4.87, 5.9], [5.987, 9.291, 10.06], [9.115, 8.994, 11.883], [4.022, 2.277, 12.041], [9.984, 7.396, 10.021], [2.783, 1.785, 9.82], [6.949, 0.284, 11.829], [4.082, 2.015, 16.604], [2.232, 1.152, 16.542], [7.532, 6.16, 18.309], [0.529, 6.408, 20.491], [5.797, 3.426, 16.096], [7.439, 3.674, 18.03], [7.528, 5.043, 21.967], [9.279, 3.743, 21.596], [4.031, 1.159, 20.494], [4.031, 5.04, 21.963], [9.214, 4.827, 17.822], [7.644, 0.924, 18.361], [0.426, 2.22, 16.418], [7.606, 7.561, 16.441], [5.777, 8.992, 21.593], [5.782, 3.747, 21.594], [0.442, 0.942, 18.3], [5.725, -0.565, 18.019], [5.777, 7.52, 20.201], [0.593, 3.661, 17.909], [0.528, 1.158, 20.495], [0.508, 6.178, 18.325], [0.528, 7.848, 22.016], [7.527, -0.21, 21.971], [3.979, 7.508, 16.855], [9.302, -0.429, 17.978], [9.277, 8.994, 21.594], [2.28, 2.269, 20.21], [9.279, 2.27, 20.208], [7.526, 7.849, 22.013], [4.032, 2.6, 22.02], [9.461, 8.74, 16.434], [7.471, 8.875, 17.948], [4.056, 6.138, 18.374], [5.824, 0.879, 16.665], [4.025, -0.21, 21.966], [9.279, 7.519, 20.204], [2.279, 7.521, 20.204], [3.67, 4.53, 13.774], [7.528, 6.408, 20.489], [2.215, 4.833, 17.86], [7.613, 8.863, 14.781], [4.028, 6.408, 20.489], [2.28, 3.743, 21.596], [0.58, 8.905, 18.254], [0.53, 5.039, 21.964], [3.9, 3.695, 17.754], [5.792, 4.85, 17.782], [9.242, 6.272, 16.375], [1.508, 3.424, 12.958], [0.603, 7.559, 16.736], [2.366, 8.757, 16.468], [7.53, 2.6, 22.021], [4.017, 8.839, 18.366], [9.276, 4.991, 20.008], [5.806, 6.343, 16.393], [7.529, 1.157, 20.496], [4.319, 1.442, 14.674], [0.528, 2.597, 22.024], [2.271, -0.258, 20.01], [7.208, 1.579, 14.602], [2.279, 4.992, 20.01], [9.274, -0.259, 20.011], [2.243, -0.374, 17.941], [4.028, 7.848, 22.017], [5.776, -0.258, 20.01], [7.555, 2.166, 16.601], [4.017, 0.883, 18.359], [0.526, -0.211, 21.968], [5.78, 4.992, 20.006], [5.782, 2.27, 20.207], [2.277, 8.995, 21.594], [9.517, -0.5, 14.49], [1.875, 3.721, 15.663], [2.324, 6.265, 16.446], [1.099, 7.833, 12.09], [5.558, 3.018, 13.874], [3.498, 4.247, 11.561], [5.904, -0.218, 14.662], [9.197, 3.388, 16.305], [9.276, 0.809, 16.339], [9.558, 0.824, 12.48]]}, "notes_on_the_results": {"known_limit": "Where our DFT code holds a lanthanide's 4f shell in the core, it uses pslibrary's PAW files with an added f projector. That projector was set by agreement with VASP, so a repeat in VASP isn't wholly independent. "}, "run_times": ["melt and quench of 2 cells with the learned potential PET-MAD, 64 runs (154 atoms): 1,922 to 4,210 s each on 4 vCPUs (AMD EPYC, Intel Xeon).", "r²SCAN relaxation in VASP, 128 runs (154 atoms): 624 to 10,352 s each on 16 vCPUs (AMD EPYC, Intel Xeon).", "HSE06 single point in VASP, 4 runs (154 atoms): 999 to 1,909 s each on 16 vCPUs (AMD EPYC, Intel Xeon)."]}